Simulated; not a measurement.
{"formula": "LuPt2Si2", "space_group": "P4/nmm", "property": "surface energy and work function", "of": {"face": "(1 1 2)", "termination": "PtSi, with Lu2Pt2Si2 at 0.59 Å beneath it as cut"}, "method": {"name": "r²SCAN on a slab", "program": "dft", "known_error": "In our r²SCAN tests, work functions were 0.2 eV too low on average and up to 0.7 (37 faces of 16 crystals), and five elements' mean surface energies within 21% of measurement; compounds' are untested."}, "notes": ["The surface stress is rough: in our test on one face of a metal, it went from 0.8 to 1.9 N/m with the mesh and the thickness.", "The cut breaks 12.0 Lu–Pt (3.14 to 3.22 Å), 12.0 Lu–Si (3.10 to 3.24 Å), 12.0 Pt–Si (2.41 to 2.46 Å) and 3.0 Pt–Pt (2.89 Å) bonds per nm², for the two new faces together.", "The slab is bare and stoichiometric. A learned potential (PET-OMat) chose its cut and starting positions, from which r²SCAN relaxed it. A reconstruction may have been missed, and no other thickness was tried.", "The values leave out spin–orbit coupling."], "values": {"surface_energy_J_per_m2": 1.24, "work_function_eV": 4.37, "tensile_surface_stress_averaged_over_directions_N_per_m": 2.7, "outer_atoms_move_out_from_slab_middle_A": {"Si": -0.05, "Pt": -0.27}}, "structure": {"origin_choice": 2, "cell": {"a": 4.091, "c": 10}, "sites": [["Lu", "2c", 0.25, 0.25, 0.2489], ["Pt", "2a", 0.75, 0.25, 0], ["Pt", "2c", 0.25, 0.25, 0.6279], ["Si", "2b", 0.75, 0.25, 0.5], ["Si", "2c", 0.25, 0.25, 0.8632]], "relaxed_in": "r²SCAN", "starting_structure": "a calculated one from the Open Quantum Materials Database", "slab": {"atoms": 50, "thickness_A": 12.5, "surface_cell": {"a": 5.79, "b": 11.55, "gamma": 90.0}}}, "ground_state": {"method": "r²SCAN", "program": "dft", "energy_above_hull_meV_per_atom": 0, "magnetic_order": "none"}, "run_times": {"this_property": ["The learned potential PET-OMat, first guess at the structure, which DFT may not use (10 atoms): 10 s on 4 vCPUs (AMD EPYC).", "The learned potential PET-OMat, screening and relaxations of candidate slabs, 3 runs (at most 112 atoms): from 27 s (1 face) to 4.6 min (13 faces) on 16 vCPUs (AMD EPYC), summing to 5.9 min.", "r²SCAN relaxation in a fixed cell, 4 runs (cell with vacuum): from 18 s (20 atoms, 81 k-points, 5 steps) to 3.1 min (50 atoms, 28 k-points, 6 steps) on 16 vCPUs, summing to 4.7 min.", "r²SCAN single point, 7 runs: from 8 s (10 atoms, 1,372 k-points) to 75 s (50 atoms, 50 k-points, cell with vacuum) on 16 vCPUs, summing to 3.8 min.", "Together these used 3.9 vCPU-hours.", "These runs were for 4 cuts of its faces together."]}}